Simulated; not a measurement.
{"formula": "BaSnTe2F", "space_group": "P4/nmm", "property": "band gap", "method": {"name": "HSE06, without phonons or spin–orbit coupling, but for the values that name the coupling", "program": "dft", "known_error": "In our tests HSE06 closed several narrow gaps, of up to 0.3 eV, and an optical one of 0.75 eV. A zero can also be false where the real crystal has a lower symmetry."}, "notes": ["The calculation keeps the crystal's symmetry, so it could miss a gap that needs orbitals or charges to order, or atoms to pair."], "structure": {"origin_choice": 2, "cell": {"a": 4.456, "c": 14.656}, "sites": [["Ba", "2c", 0.25, 0.25, 0.0993], ["Sn", "2c", 0.25, 0.25, 0.6012], ["Te", "2c", 0.25, 0.25, 0.3884], ["Te", "2c", 0.25, 0.25, 0.7926], ["F", "2a", 0.75, 0.25, 0]], "relaxed_in": "r²SCAN+rVV10", "starting_structure": "a calculated one from the Alexandria database"}, "values": {"band_gap_eV": 0.0, "band_gap_with_spin_orbit_eV": 0.0}, "ground_state": {"method": "r²SCAN+rVV10", "program": "dft", "energy_above_hull_meV_per_atom": 55, "band_gap_eV": 0.0, "band_gap_with_spin_orbit_eV": 0.0, "magnetic_order": "none"}, "notes_on_the_results": {"notes": ["When HSE06 is made self-consistent with spin–orbit coupling, there is still no gap."]}, "run_times": {"this_property": ["HSE06 single point with band energies (10 atoms, 50 k-points, bands at 7 k-points): 14 s on 16 vCPUs (AMD EPYC).", "r²SCAN+SOC single point with band energies (10 atoms, 128 k-points, with a search for the band edges over many further k-points): 44 s on 16 vCPUs (Intel Xeon).", "HSE06+SOC single point with band energies (10 atoms, 50 k-points, bands at 4 k-points): 3.8 min on 32 vCPUs (Intel Xeon).", "r²SCAN single point, 2 runs (10 atoms): 9 s (32 k-points) and 24 s (324 k-points) on 4 vCPUs (Intel Xeon).", "r²SCAN single point with band energies (10 atoms, 243 k-points, bands at 102 k-points): 10 s on 16 vCPUs (Intel Xeon).", "Together these used 2.3 vCPU-hours."]}}